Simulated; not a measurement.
{"material": "amorphous Ta₀.₆Al₀.₄O₂.₁ on InGaAs₂", "family": "amorphous insulators on silicon, germanium and other cubic channels", "design": {"channel": "InGaAs2", "host": "Ta", "guest": "Al", "share": 0.4, "nitrogen": 0}, "what": "one periodic stack of amorphous Ta₀.₆Al₀.₄O₂.₁ and InGaAs₂(001), with two interfaces", "formula": "Al19Ga24In24Ta29As40O113", "method": "A stack is periodic, with two abrupt interfaces on InGaAs₂(001), and has no native oxide, interlayer, hydrogen or fixed charge. Both of the channel's faces end in Ga and In. The insulator has just enough extra anions to take the electrons of the faces' cut bonds. The channel is an unstrained, ordered cell of eight atoms, and not a random alloy. The insulator was melted and quenched between the faces by the learned potential PET-MAD, with every mass set to 25 u, under restraints that keep the channel whole, its back bonds free of anions, the anions apart and the film unpolarised. Then r²SCAN relaxed it for up to about eight steps at one k-point, with the channel's inner planes held, and lined up the two sides by the potentials at their atoms. The insulator's edges are medians over 6 cells of the glass alone, which PET-MAD quenched and r²SCAN relaxed. They are from PBE0 with 1/ε∞ of exact exchange, in one snapshot of PET-MAD's zero-point and 300 K vibrations. The channel's edges are HSE06's at r²SCAN's lattice, with the valence edge raised as spin–orbit coupling raises r²SCAN's. The code is our DFT code, but for the channel's lattice and spin–orbit shift and the glass's ε∞, which are VASP's.", "check_against_measurements": {"summary": "This method failed its check, against internal photoemission from one group on 12 channels and photoemission from seven groups on silicon. Between channels, a change in the insulator's conduction edge over the channel's valence edge was 0.68 eV off (root mean square), where 0.5 was allowed and predicting no change gives 0.70. A change of insulator was 0.69 eV off for electrons, against 0.64, and 0.87 for holes, against 0.92. Without silica, both were about twice as far off as predicting no change. Against internal photoemission, the conduction edges of insulators other than silica lay 0.5 eV too low on silicon, on average, and 0.5 eV too high on germanium. Barriers for holes were 0.7 eV too high on average, and Al₂O₃'s and HfO₂'s on silicon 0.9 to 2.3 eV too high. Nine of the alloy channels weren't compared, SiGe among them. The channel's gap, which the barrier for electrons subtracts, is unchecked, as are the density, the permittivity and the bonds.", "properties": {}}, "caveats": ["The potential feels no long-range field, and it sets where the ions near the interface end up, and so the interface's dipole. Melting eight pairs again in r²SCAN moved their mean barriers by up to 0.7 eV, and the standard errors leave that out.", "A stack has a gap if r²SCAN gives it over 0.3 eV at its one k-point. The others are averaged in, and the mean is unsound if they are the majority.", "By our own rule, a cell is partly crystallised if its cations' strongest Bragg peak is over half a perfect crystal's. Glassy ones have 0.15 to 0.4 of it, and some lie between.", "The hybrid's gaps of these glasses can miss those of real films by about 2 eV either way. Silica's is 9.9 eV against a measured 8.9 (Afanas'ev and Stesmans, 2000)."], "this_stack": {"electron_barrier_ev": 2.535, "hole_barrier_ev": 3.31, "r2scan_gap_at_one_k_point_ev": 1.365}, "mean_of_all_stacks": {"electron_barrier_ev": 2.43, "hole_barrier_ev": 3.416, "percent_with_a_gap": 100.0}, "partly_crystallised": false, "strongest_bragg_peak_of_the_cations": 0.165, "mean_atom_of_the_channel_faces": {"bonds_to_insulator_anions": 2.438, "bonds_to_insulator_cations": 0.125, "bonds_along_the_face": 0.0, "share_with_under_four_bonds": 0.0}, "largest_force_left_ev_angstrom": 0.398, "quench_ps": 13.8, "structure_from_learned_potential": {"lattice_angstrom": [[11.782, 0.0, 0.0], [0.0, 11.782, 0.0], [0.0, 0.0, 33.933]], "sites_fractional": [["Ga", 0.9516, 0.9843, 0.424], ["In", 0.2733, 0.2838, 0.4414], ["Ga", 0.0246, 0.5128, 0.428], ["In", 0.1953, 0.7585, 0.4361], ["Ga", 0.5147, 0.9867, 0.4414], ["In", 0.7066, 0.2489, 0.4362], ["Ga", 0.4984, 0.5226, 0.4428], ["In", 0.7376, 0.7395, 0.4392], ["As", 0.1222, 0.3672, 0.3905], ["As", 0.3887, 0.1267, 0.3978], ["As", 0.0968, 0.884, 0.3845], ["As", 0.3742, 0.6453, 0.3946], ["As", 0.5984, 0.3881, 0.3913], ["As", 0.8675, 0.1454, 0.3924], ["As", 0.6154, 0.8697, 0.392], ["As", 0.8835, 0.6277, 0.3909], ["Ga", 0.9993, 0.2504, 0.347], ["In", 0.2554, 0.008, 0.3491], ["Ga", 0.9932, 0.7458, 0.3447], ["In", 0.257, 0.5076, 0.3494], ["Ga", 0.4973, 0.2477, 0.3487], ["In", 0.7468, 0.0002, 0.3483], ["Ga", 0.4945, 0.7492, 0.3487], ["In", 0.7495, 0.4981, 0.3481], ["As", 0.1151, 0.125, 0.3038], ["As", 0.385, 0.375, 0.3038], ["As", 0.1151, 0.625, 0.3038], ["As", 0.385, 0.875, 0.3038], ["As", 0.6151, 0.125, 0.3038], ["As", 0.885, 0.375, 0.3038], ["As", 0.6151, 0.625, 0.3038], ["As", 0.885, 0.875, 0.3038], ["Ga", 0.0, 0.0, 0.2604], ["In", 0.25, 0.25, 0.2604], ["Ga", 0.0, 0.5, 0.2604], ["In", 0.25, 0.75, 0.2604], ["Ga", 0.5, 0.0, 0.2604], ["In", 0.75, 0.25, 0.2604], ["Ga", 0.5, 0.5, 0.2604], ["In", 0.75, 0.75, 0.2604], ["As", 0.1151, 0.375, 0.217], ["As", 0.385, 0.125, 0.217], ["As", 0.1151, 0.875, 0.217], ["As", 0.385, 0.625, 0.217], ["As", 0.6151, 0.375, 0.217], ["As", 0.885, 0.125, 0.217], ["As", 0.6151, 0.875, 0.217], ["As", 0.885, 0.625, 0.217], ["Ga", 0.0, 0.25, 0.1736], ["In", 0.25, 0.0, 0.1736], ["Ga", 0.0, 0.75, 0.1736], ["In", 0.25, 0.5, 0.1736], ["Ga", 0.5, 0.25, 0.1736], ["In", 0.75, 0.0, 0.1736], ["Ga", 0.5, 0.75, 0.1736], ["In", 0.75, 0.5, 0.1736], ["As", 0.1151, 0.125, 0.1302], ["As", 0.385, 0.375, 0.1302], ["As", 0.1151, 0.625, 0.1302], ["As", 0.385, 0.875, 0.1302], ["As", 0.6151, 0.125, 0.1302], ["As", 0.885, 0.375, 0.1302], ["As", 0.6151, 0.625, 0.1302], ["As", 0.885, 0.875, 0.1302], ["Ga", 0.0024, 0.0033, 0.0853], ["In", 0.2436, 0.2532, 0.0846], ["Ga", 0.0017, 0.4987, 0.0861], ["In", 0.2446, 0.7475, 0.0852], ["Ga", 0.5044, 0.0026, 0.0893], ["In", 0.7435, 0.255, 0.0826], ["Ga", 0.4993, 0.4967, 0.0882], ["In", 0.7537, 0.7483, 0.0878], ["As", 0.1341, 0.4037, 0.0427], ["As", 0.3847, 0.11, 0.0455], ["As", 0.1214, 0.8786, 0.0391], ["As", 0.3753, 0.604, 0.0431], ["As", 0.5965, 0.3824, 0.0396], ["As", 0.8837, 0.1226, 0.0411], ["As", 0.6281, 0.8877, 0.0465], ["As", 0.8762, 0.6224, 0.0421], ["Ga", 0.0112, 0.2683, 0.0118], ["In", 0.3093, 0.9462, 0.9978], ["Ga", 0.9825, 0.7623, 0.0033], ["In", 0.3257, 0.4915, 0.9744], ["Ga", 0.4683, 0.247, 0.9991], ["In", 0.7724, 0.9787, 0.9943], ["Ga", 0.5103, 0.741, 0.019], ["In", 0.72, 0.5228, 0.9961], ["O", 0.5777, 0.2823, 0.5533], ["O", 0.5965, 0.2655, 0.8163], ["O", 0.2849, 0.2938, 0.7023], ["Ta", 0.1692, 0.0066, 0.495], ["O", 0.0189, 0.9271, 0.6747], ["Ta", 0.1624, 0.3514, 0.5475], ["O", 0.8035, 0.5803, 0.8478], ["O", 0.1736, 0.373, 0.4937], ["O", 0.4202, 0.8083, 0.9778], ["Al", 0.3284, 0.1041, 0.8151], ["Ta", 0.4604, 0.9768, 0.7011], ["O", 0.1002, 0.115, 0.7255], ["O", 0.3912, 0.7691, 0.8984], ["Al", 0.6914, 0.9007, 0.7163], ["O", 0.0364, 0.7513, 0.4727], ["Al", 0.8993, 0.8408, 0.6593], ["O", 0.2606, 0.1535, 0.7707], ["O", 0.7146, 0.2626, 0.4969], ["O", 0.1276, 0.6024, 0.5227], ["O", 0.5857, 0.1175, 0.4617], ["O", 0.1022, 0.5766, 0.7015], ["O", 0.4043, 0.1735, 0.8488], ["O", 0.9707, 0.1673, 0.6541], ["O", 0.7585, 0.9145, 0.7628], ["O", 0.0657, 0.6978, 0.9631], ["O", 0.5487, 0.6655, 0.6336], ["O", 0.7847, 0.4603, 0.5412], ["O", 0.1278, 0.1189, 0.9102], ["O", 0.519, 0.7638, 0.546], ["Ta", 0.5282, 0.3656, 0.7828], ["Ta", 0.0676, 0.5967, 0.921], ["O", 0.8207, 0.854, 0.6125], ["O", 0.2863, 0.748, 0.805], ["Ta", 0.9687, 0.6368, 0.5091], ["O", 0.3592, 0.6428, 0.5912], ["Ta", 0.8708, 0.6459, 0.804], ["Al", 0.9272, 0.8524, 0.4897], ["O", 0.2943, 0.3758, 0.6278], ["O", 0.33, 0.3056, 0.9706], ["O", 0.8944, 0.5201, 0.7063], ["O", 0.2334, 0.4888, 0.7583], ["O", 0.4279, 0.6129, 0.7374], ["Ta", 0.107, 0.9935, 0.8769], ["O", 0.3614, 0.4407, 0.4637], ["O", 0.796, 0.9313, 0.6803], ["Ta", 0.2835, 0.0746, 0.5893], ["O", 0.8732, 0.3752, 0.9949], ["O", 0.0123, 0.9003, 0.9063], ["O", 0.5117, 0.3841, 0.8788], ["O", 0.08, 0.3628, 0.7302], ["O", 0.0394, 0.2857, 0.9544], ["O", 0.6013, 0.9203, 0.5981], ["Ta", 0.6367, 0.4212, 0.5315], ["O", 0.1262, 0.9343, 0.7754], ["O", 0.2146, 0.1442, 0.4767], ["Al", 0.7729, 0.6221, 0.7118], ["O", 0.444, 0.8106, 0.6871], ["Ta", 0.5246, 0.6753, 0.6875], ["Al", 0.0134, 0.4918, 0.7364], ["O", 0.6136, 0.6292, 0.8975], ["O", 0.7993, 0.2577, 0.9214], ["O", 0.2715, 0.4656, 0.5562], ["O", 0.6102, 0.1404, 0.8885], ["Al", 0.7693, 0.5979, 0.8985], ["O", 0.2537, 0.8937, 0.4724], ["O", 0.3346, 0.5765, 0.6689], ["O", 0.9878, 0.5587, 0.7825], ["O", 0.5607, 0.5327, 0.5607], ["Al", 0.6774, 0.1783, 0.933], ["O", 0.4597, 0.0868, 0.5336], ["Ta", 0.2539, 0.5408, 0.4945], ["Al", 0.4671, 0.6333, 0.7948], ["O", 0.2002, 0.0586, 0.6369], ["O", 0.5997, 0.9612, 0.6734], ["O", 0.5156, 0.7666, 0.7884], ["O", 0.7434, 0.0968, 0.6218], ["O", 0.8421, 0.3125, 0.5945], ["O", 0.2159, 0.8748, 0.8687], ["Ta", 0.2848, 0.7293, 0.8603], ["O", 0.5514, 0.9636, 0.7469], ["O", 0.2272, 0.7439, 0.7322], ["Ta", 0.6036, 0.1543, 0.5181], ["O", 0.5681, 0.937, 0.8435], ["O", 0.0247, 0.3996, 0.5642], ["O", 0.1789, 0.5077, 0.9426], ["Al", 0.6339, 0.3935, 0.6901], ["O", 0.1541, 0.6492, 0.8769], ["O", 0.1266, 0.567, 0.6252], ["Ta", 0.5149, 0.7323, 0.9336], ["O", 0.0952, 0.2604, 0.794], ["O", 0.433, 0.1265, 0.6854], ["O", 0.8764, 0.8462, 0.9727], ["Ta", 0.9843, 0.6009, 0.6591], ["Ta", 0.8582, 0.96, 0.8021], ["O", 0.3738, 0.9637, 0.7976], ["Al", 0.5256, 0.2434, 0.8621], ["Al", 0.7102, 0.9521, 0.6335], ["Al", 0.9127, 0.7656, 0.5833], ["O", 0.7674, 0.0283, 0.839], ["O", 0.1921, 0.0759, 0.8337], ["O", 0.7709, 0.6392, 0.7636], ["O", 0.8978, 0.6757, 0.9122], ["Al", 0.4917, 0.5266, 0.8841], ["O", 0.1709, 0.5761, 0.4473], ["O", 0.7281, 0.0379, 0.9392], ["O", 0.3078, 0.9534, 0.7204], ["O", 0.5721, 0.667, 0.4611], ["O", 0.9784, 0.468, 0.907], ["O", 0.1843, 0.0013, 0.5495], ["O", 0.7743, 0.4935, 0.9372], ["Al", 0.5175, 0.9077, 0.7967], ["O", 0.83, 0.7187, 0.4917], ["O", 0.5108, 0.3601, 0.6622], ["O", 0.4976, 0.8938, 0.4877], ["O", 0.5859, 0.8652, 0.9202], ["O", 0.5564, 0.515, 0.7971], ["O", 0.5856, 0.2209, 0.9682], ["O", 0.6559, 0.7506, 0.7073], ["O", 0.3887, 0.1761, 0.612], ["Ta", 0.6693, 0.9735, 0.8836], ["O", 0.3036, 0.0689, 0.9535], ["Al", 0.8892, 0.4575, 0.5786], ["Ta", 0.8968, 0.3646, 0.941], ["O", 0.5887, 0.4491, 0.4809], ["Ta", 0.8234, 0.2226, 0.6366], ["O", 0.8422, 0.8989, 0.4491], ["O", 0.3573, 0.661, 0.4948], ["O", 0.7836, 0.863, 0.8889], ["Ta", 0.0783, 0.0679, 0.6752], ["O", 0.9302, 0.0723, 0.7711], ["O", 0.6652, 0.0196, 0.5353], ["O", 0.3812, 0.9487, 0.5835], ["O", 0.4283, 0.569, 0.9306], ["O", 0.2062, 0.2104, 0.5657], ["O", 0.0162, 0.986, 0.4786], ["O", 0.1431, 0.1525, 0.0018], ["O", 0.9924, 0.7415, 0.6283], ["O", 0.407, 0.6063, 0.8456], ["O", 0.9087, 0.801, 0.8115], ["Ta", 0.3859, 0.2695, 0.659], ["Ta", 0.5214, 0.9348, 0.5529], ["O", 0.8726, 0.7109, 0.6849], ["O", 0.959, 0.8249, 0.5397], ["O", 0.915, 0.6195, 0.5633], ["Al", 0.8923, 0.8239, 0.9205], ["Al", 0.4861, 0.743, 0.4939], ["Ta", 0.2748, 0.5326, 0.6164], ["Ta", 0.2613, 0.8718, 0.7659], ["Ta", 0.0869, 0.1049, 0.7876], ["Al", 0.5057, 0.6537, 0.5835], ["O", 0.3722, 0.3413, 0.7779], ["O", 0.6026, 0.6707, 0.9795], ["O", 0.6498, 0.5424, 0.6948], ["O", 0.7437, 0.3093, 0.6719], ["Ta", 0.2176, 0.3121, 0.7539], ["O", 0.5989, 0.3392, 0.7357], ["O", 0.9008, 0.5068, 0.6283], ["O", 0.9992, 0.0204, 0.8356], ["Ta", 0.2666, 0.596, 0.7207], ["Ta", 0.2052, 0.1902, 0.9552], ["O", 0.9541, 0.5103, 0.4768]]}, "structure_after_r2scan": {"lattice_angstrom": [[11.782, 0.0, 0.0], [0.0, 11.782, 0.0], [0.0, 0.0, 33.933]], "sites_fractional": [["Ga", 0.9584, 0.9838, 0.4251], ["In", 0.2846, 0.2828, 0.4375], ["Ga", 0.0361, 0.5071, 0.4246], ["In", 0.2086, 0.7556, 0.4339], ["Ga", 0.5049, 0.9718, 0.4418], ["In", 0.7104, 0.2603, 0.4365], ["Ga", 0.5131, 0.5127, 0.4407], ["In", 0.7486, 0.7366, 0.4393], ["As", 0.1287, 0.3611, 0.3873], ["As", 0.3889, 0.1201, 0.3963], ["As", 0.0983, 0.881, 0.3846], ["As", 0.3821, 0.6426, 0.394], ["As", 0.5992, 0.3834, 0.3873], ["As", 0.8709, 0.146, 0.3942], ["As", 0.6189, 0.8659, 0.3928], ["As", 0.8895, 0.6248, 0.3904], ["Ga", 0.999, 0.2495, 0.3463], ["In", 0.2522, 0.0054, 0.3486], ["Ga", 0.9937, 0.7461, 0.3445], ["In", 0.2586, 0.5088, 0.3486], ["Ga", 0.4951, 0.2434, 0.3472], ["In", 0.7479, 0.0019, 0.3495], ["Ga", 0.4975, 0.7503, 0.348], ["In", 0.7522, 0.5001, 0.3473], ["As", 0.1151, 0.125, 0.3038], ["As", 0.385, 0.375, 0.3038], ["As", 0.1151, 0.625, 0.3038], ["As", 0.385, 0.875, 0.3038], ["As", 0.6151, 0.125, 0.3038], ["As", 0.885, 0.375, 0.3038], ["As", 0.6151, 0.625, 0.3038], ["As", 0.885, 0.875, 0.3038], ["Ga", 0.0, 0.0, 0.2604], ["In", 0.25, 0.25, 0.2604], ["Ga", 0.0, 0.5, 0.2604], ["In", 0.25, 0.75, 0.2604], ["Ga", 0.5, 0.0, 0.2604], ["In", 0.75, 0.25, 0.2604], ["Ga", 0.5, 0.5, 0.2604], ["In", 0.75, 0.75, 0.2604], ["As", 0.1151, 0.375, 0.217], ["As", 0.385, 0.125, 0.217], ["As", 0.1151, 0.875, 0.217], ["As", 0.385, 0.625, 0.217], ["As", 0.6151, 0.375, 0.217], ["As", 0.885, 0.125, 0.217], ["As", 0.6151, 0.875, 0.217], ["As", 0.885, 0.625, 0.217], ["Ga", 0.0, 0.25, 0.1736], ["In", 0.25, 0.0, 0.1736], ["Ga", 0.0, 0.75, 0.1736], ["In", 0.25, 0.5, 0.1736], ["Ga", 0.5, 0.25, 0.1736], ["In", 0.75, 0.0, 0.1736], ["Ga", 0.5, 0.75, 0.1736], ["In", 0.75, 0.5, 0.1736], ["As", 0.1151, 0.125, 0.1302], ["As", 0.385, 0.375, 0.1302], ["As", 0.1151, 0.625, 0.1302], ["As", 0.385, 0.875, 0.1302], ["As", 0.6151, 0.125, 0.1302], ["As", 0.885, 0.375, 0.1302], ["As", 0.6151, 0.625, 0.1302], ["As", 0.885, 0.875, 0.1302], ["Ga", 0.0046, 0.0001, 0.0855], ["In", 0.2474, 0.2506, 0.085], ["Ga", 0.0061, 0.4955, 0.0861], ["In", 0.2463, 0.747, 0.0859], ["Ga", 0.5067, 0.0006, 0.0895], ["In", 0.7466, 0.2512, 0.0827], ["Ga", 0.5023, 0.4936, 0.0881], ["In", 0.7588, 0.7434, 0.0888], ["As", 0.1399, 0.4006, 0.042], ["As", 0.3871, 0.1075, 0.0458], ["As", 0.1265, 0.8781, 0.0392], ["As", 0.3801, 0.6055, 0.0448], ["As", 0.5994, 0.3764, 0.0389], ["As", 0.8862, 0.1182, 0.0407], ["As", 0.6382, 0.8889, 0.0487], ["As", 0.8807, 0.6171, 0.0428], ["Ga", 0.02, 0.2579, 0.0128], ["In", 0.3168, 0.9409, 0.9987], ["Ga", 0.9898, 0.7561, 0.0052], ["In", 0.3288, 0.4816, 0.9791], ["Ga", 0.4727, 0.2386, 0.9983], ["In", 0.7791, 0.9699, 0.9939], ["Ga", 0.5221, 0.7405, 0.0235], ["In", 0.728, 0.5161, 0.9967], ["O", 0.5639, 0.272, 0.5471], ["O", 0.611, 0.2856, 0.8174], ["O", 0.2971, 0.256, 0.6948], ["Ta", 0.1845, 0.0061, 0.4939], ["O", 0.0624, 0.9023, 0.664], ["Ta", 0.1701, 0.3088, 0.5327], ["O", 0.8193, 0.5682, 0.8478], ["O", 0.1797, 0.3739, 0.4815], ["O", 0.4406, 0.8121, 0.9821], ["Al", 0.3466, 0.0903, 0.8143], ["Ta", 0.4944, 0.9554, 0.7011], ["O", 0.13, 0.0795, 0.7217], ["O", 0.3673, 0.7462, 0.9165], ["Al", 0.7394, 0.8747, 0.7114], ["O", 0.0509, 0.7442, 0.4701], ["Al", 0.9397, 0.8139, 0.655], ["O", 0.2837, 0.1285, 0.7682], ["O", 0.7168, 0.2363, 0.4971], ["O", 0.1415, 0.5952, 0.521], ["O", 0.5619, 0.1082, 0.4632], ["O", 0.122, 0.5558, 0.6983], ["O", 0.4237, 0.1693, 0.8451], ["O", 0.9996, 0.145, 0.652], ["O", 0.7753, 0.8926, 0.7608], ["O", 0.0724, 0.6809, 0.9671], ["O", 0.5603, 0.636, 0.626], ["O", 0.7945, 0.428, 0.5414], ["O", 0.1323, 0.1177, 0.9082], ["O", 0.5307, 0.744, 0.5445], ["Ta", 0.5407, 0.3686, 0.7792], ["Ta", 0.0737, 0.5842, 0.9238], ["O", 0.8475, 0.8255, 0.6108], ["O", 0.307, 0.7128, 0.8131], ["Ta", 0.9838, 0.6246, 0.5055], ["O", 0.3652, 0.6039, 0.5807], ["Ta", 0.8915, 0.6221, 0.8025], ["Al", 0.9442, 0.8427, 0.4894], ["O", 0.335, 0.3558, 0.6234], ["O", 0.3322, 0.2945, 0.9708], ["O", 0.9169, 0.4943, 0.7029], ["O", 0.2688, 0.4553, 0.7485], ["O", 0.4585, 0.574, 0.7122], ["Ta", 0.1215, 0.9885, 0.8762], ["O", 0.381, 0.433, 0.4619], ["O", 0.8432, 0.9098, 0.677], ["Ta", 0.323, 0.0616, 0.5838], ["O", 0.878, 0.3701, 0.9962], ["O", 0.0283, 0.8926, 0.9058], ["O", 0.5279, 0.3719, 0.885], ["O", 0.1009, 0.3414, 0.7263], ["O", 0.0435, 0.2746, 0.9558], ["O", 0.6274, 0.8926, 0.5992], ["Ta", 0.649, 0.3986, 0.526], ["O", 0.1668, 0.9064, 0.7767], ["O", 0.2128, 0.1598, 0.484], ["Al", 0.8026, 0.6043, 0.7085], ["O", 0.4866, 0.7957, 0.6819], ["Ta", 0.5621, 0.6561, 0.68], ["Al", 0.0365, 0.4717, 0.7336], ["O", 0.6292, 0.6192, 0.9017], ["O", 0.8027, 0.244, 0.9241], ["O", 0.2685, 0.4271, 0.5472], ["O", 0.6243, 0.1263, 0.8848], ["Al", 0.7825, 0.5893, 0.8987], ["O", 0.2694, 0.9113, 0.4634], ["O", 0.3121, 0.5665, 0.6563], ["O", 0.0091, 0.5363, 0.7804], ["O", 0.5705, 0.5142, 0.5512], ["Al", 0.6799, 0.1627, 0.9316], ["O", 0.4536, 0.0633, 0.5387], ["Ta", 0.2617, 0.5306, 0.4915], ["Al", 0.4494, 0.6417, 0.809], ["O", 0.2375, 0.0561, 0.6329], ["O", 0.6443, 0.9444, 0.6767], ["O", 0.4904, 0.7594, 0.7808], ["O", 0.7731, 0.0714, 0.6198], ["O", 0.8723, 0.2831, 0.5927], ["O", 0.2366, 0.8726, 0.8699], ["Ta", 0.2884, 0.7226, 0.8704], ["O", 0.564, 0.9653, 0.7497], ["O", 0.2674, 0.7066, 0.7366], ["Ta", 0.595, 0.1369, 0.5166], ["O", 0.5934, 0.9029, 0.8403], ["O", 0.0384, 0.364, 0.5527], ["O", 0.1944, 0.4994, 0.9414], ["Al", 0.6666, 0.3774, 0.6883], ["O", 0.1508, 0.6482, 0.8793], ["O", 0.1248, 0.5073, 0.6184], ["Ta", 0.5211, 0.7226, 0.9382], ["O", 0.1133, 0.2304, 0.7867], ["O", 0.4599, 0.1, 0.6821], ["O", 0.8892, 0.8413, 0.9729], ["Ta", 0.0031, 0.5665, 0.6543], ["Ta", 0.8767, 0.9373, 0.8004], ["O", 0.3915, 0.9476, 0.8024], ["Al", 0.5416, 0.24, 0.8611], ["Al", 0.744, 0.9282, 0.6324], ["Al", 0.9345, 0.7374, 0.5806], ["O", 0.7853, 0.0076, 0.8372], ["O", 0.2091, 0.0667, 0.8331], ["O", 0.7938, 0.6141, 0.7614], ["O", 0.909, 0.667, 0.9135], ["Al", 0.5122, 0.5136, 0.8933], ["O", 0.1814, 0.571, 0.4443], ["O", 0.7294, 0.022, 0.9383], ["O", 0.3468, 0.9172, 0.7229], ["O", 0.5832, 0.654, 0.4602], ["O", 0.9864, 0.4557, 0.9095], ["O", 0.2174, 0.9801, 0.5462], ["O", 0.7831, 0.4847, 0.9377], ["Al", 0.5328, 0.8953, 0.7947], ["O", 0.8446, 0.7101, 0.4907], ["O", 0.5397, 0.3319, 0.6649], ["O", 0.504, 0.8795, 0.4882], ["O", 0.5836, 0.8501, 0.9154], ["O", 0.5164, 0.5189, 0.7944], ["O", 0.5833, 0.2016, 0.9659], ["O", 0.6969, 0.7294, 0.7032], ["O", 0.4313, 0.1574, 0.6085], ["Ta", 0.6819, 0.9567, 0.8819], ["O", 0.302, 0.0567, 0.9527], ["Al", 0.9093, 0.4274, 0.5745], ["Ta", 0.8997, 0.3532, 0.9428], ["O", 0.6227, 0.4296, 0.473], ["Ta", 0.8515, 0.1973, 0.6356], ["O", 0.8544, 0.8941, 0.4506], ["O", 0.3645, 0.6534, 0.4918], ["O", 0.7961, 0.8511, 0.8909], ["Ta", 0.1132, 0.046, 0.6695], ["O", 0.9544, 0.0376, 0.7666], ["O", 0.6643, 0.007, 0.5355], ["O", 0.4033, 0.9183, 0.5885], ["O", 0.4529, 0.5533, 0.9399], ["O", 0.2365, 0.1935, 0.5636], ["O", 0.0309, 0.9796, 0.4801], ["O", 0.1479, 0.1432, 0.0025], ["O", 0.0198, 0.7074, 0.6235], ["O", 0.4283, 0.6101, 0.8604], ["O", 0.9253, 0.7785, 0.8093], ["Ta", 0.4159, 0.2432, 0.6558], ["Ta", 0.5367, 0.9093, 0.5564], ["O", 0.9089, 0.6883, 0.6828], ["O", 0.9788, 0.8061, 0.5386], ["O", 0.9305, 0.5952, 0.5586], ["Al", 0.9091, 0.8157, 0.9213], ["Al", 0.4948, 0.7297, 0.4922], ["Ta", 0.2791, 0.4965, 0.6075], ["Ta", 0.3023, 0.8389, 0.7687], ["Ta", 0.111, 0.0748, 0.7835], ["Al", 0.5109, 0.6251, 0.5775], ["O", 0.4001, 0.3067, 0.7681], ["O", 0.6153, 0.6736, 0.9833], ["O", 0.6867, 0.5267, 0.6859], ["O", 0.7705, 0.2837, 0.6711], ["Ta", 0.2399, 0.2824, 0.7466], ["O", 0.6392, 0.3558, 0.7377], ["O", 0.9045, 0.485, 0.6236], ["O", 0.0183, 0.9991, 0.8328], ["Ta", 0.2904, 0.5695, 0.712], ["Ta", 0.2083, 0.1818, 0.9555], ["O", 0.9641, 0.4997, 0.4731]]}, "definitions": "The barrier for holes is the channel's valence edge less the insulator's, and that for electrons is the insulator's conduction edge less the channel's. By our own rule, the glass's valence edge passes over one filled level for every 20 anions, which in oxides usually puts it 0.2 to 0.7 eV under the highest, and with nitrogen can put it further. Its conduction edge passes over up to as many empty levels that are spread over fewer than ten atoms.", "run_times": ["r²SCAN and HSE06 on the channel's crystal in our DFT code (8 atoms): 279 s on 16 vCPUs (AMD EPYC).", "melt, quench and vibrations of the glass with PET-MAD, 6 runs (105 atoms): 1,544 to 1,998 s each on 4 vCPUs (AMD EPYC, Intel Xeon).", "r²SCAN relaxation of the glass in our DFT code, 6 runs (105 atoms): 143 to 488 s each on 16 vCPUs (AMD EPYC).", "levels of the glass in our DFT code, once with HSE06 and twice with dielectric-dependent PBE0, 6 runs (105 atoms): 181 to 343 s each on 16 vCPUs (AMD EPYC).", "melt and quench of the insulator on the channel with PET-MAD, 10 runs (249 atoms): 1,349 to 2,766 s each on 16 vCPUs (AMD EPYC).", "r²SCAN relaxation of the stack in our DFT code, 10 runs (249 atoms): 269 to 1,065 s each on 16 vCPUs (AMD EPYC, Intel Xeon)."]}